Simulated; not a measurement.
{"formula": "Pb2(PO4)I", "space_group": "P2_1/c", "property": "orbital make-up of the electronic states", "method": {"name": "r²SCAN, with Löwdin's projections of the states", "program": "our DFT code", "known_error": "In our tests on 61 crystals, our DFT code and VASP agreed within 0.05 eV on a centre and 1 point on a share nine times in ten, but another choice of orbitals often changes a share by 10 to 60% of itself, and typically moves a centre by 0.1 eV, or by 0.3 for an early metal's d and 0.7 for a metal's p."}, "notes": ["Our DFT code projects the states on free atoms' orbitals, made orthogonal by Löwdin's method, and our own script averages over energy, so counts and shares are approximate.", "A shell's centre is the mean energy of the middle 80% of its filled states, over all its element's atoms, and its marks are the means around their 10% and 90% points. Its count includes its share of the bonds, so a formally empty shell has one too.", "What a shell has below the lowest energy that is counted, as in the 2s bands of N, O and F, is left out, so its count can be short.", "Energies are from the valence-band top, and states are counted down to −12 eV, or −17 for Pb 6s. A shell may have gaps between its marks, so its centre is a mean and needn't be a level. Weight in a distant band can pull a mark far out, and the centre too.", "The shares of the highest filled and the lowest empty state are means over any states that are degenerate with them. Those within 0.3 eV can differ, since a flatter band nearby can outweigh that state.", "The rest of the states lies in shells that aren't named, such as most elements' outer s, or in no orbital, as between the atoms.", "These states are calculated without spin–orbit coupling, which would split I 5p and Pb 6p.", "The remaining notes are on the crystal's structure and ground state.", "The gap in r²SCAN is typically 20 to 30% too narrow, by our tests.", "With spin–orbit coupling a gap in r²SCAN is usually too narrow, so it needn't be nearer the real one than the gap without."], "caution": "The crystal's structure or ground state is in some doubt; see the notes after the results.", "values": {"filled_shells": {"Pb 6s": {"electrons_per_atom": 1.9, "centre_eV": -5.82, "lower_mark_eV": -8.2, "upper_mark_eV": -1.2}, "Pb 6p": {"electrons_per_atom": 1.0, "centre_eV": -3.43, "lower_mark_eV": -8.1, "upper_mark_eV": -1.1}, "P 3p": {"electrons_per_atom": 1.0, "centre_eV": -5.57, "lower_mark_eV": -6.9, "upper_mark_eV": -4.0}, "O 2p": {"electrons_per_atom": 5.0, "centre_eV": -3.38, "lower_mark_eV": -6.9, "upper_mark_eV": -1.3}, "I 5p": {"electrons_per_atom": 5.4, "centre_eV": -0.79, "lower_mark_eV": -2.3, "upper_mark_eV": -0.2}}, "shares_within_0.3_eV_of_the_valence_band_top_percent": {"I 5p": 76, "O 2p": 11, "Pb 6s": 9, "Pb 6p": 3, "the rest": 1}, "shares_within_0.3_eV_of_the_conduction_band_bottom_percent": {"Pb 6p": 79, "O 2p": 4, "I 5p": 2, "P 3p": 1, "the rest": 14}, "shares_of_the_highest_filled_state_percent": {"I 5p": 73, "O 2p": 13, "Pb 6s": 11, "Pb 6p": 3, "the rest": 1}, "shares_of_the_lowest_empty_state_percent": {"Pb 6p": 80, "O 2p": 3, "P 3p": 1, "I 5p": 1, "the rest": 15}}, "structure": {"cell": {"a": 9.169, "b": 8.771, "c": 8.648, "beta": 111.19}, "sites": [["Pb", "4e", 0.1522, 0.2029, 0.0441], ["Pb", "4e", 0.2694, 0.6752, 0.975], ["P", "4e", 0.0401, 0.5496, 0.2307], ["O", "4e", 0.0825, 0.5969, 0.4144], ["O", "4e", 0.0926, 0.1153, 0.7268], ["O", "4e", 0.1137, 0.6664, 0.1463], ["O", "4e", 0.1402, 0.0618, 0.3594], ["I", "4e", 0.4991, 0.0621, 0.7513]], "relaxed_in": "r²SCAN", "starting_structure": "a calculated one from the Materials Project"}, "ground_state": {"method": "r²SCAN", "program": "our DFT code", "energy_above_hull_meV_per_atom": 0, "magnetic_order": "none"}, "notes_on_the_results": {"notes": ["The remaining notes are on the crystal's structure and ground state.", "The ground state's band edges weren't searched for again with spin–orbit coupling, so its gap with that may be too wide."]}, "run_times": {"this_property": ["Our DFT code, r²SCAN single point with density of states (32 atoms, 3×3×3 k-mesh, 7×7×7 k-mesh for the density of states): 1.7 min on 16 vCPUs (AMD EPYC)."]}}